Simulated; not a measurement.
{"formula": "K3Tl3SnBr8", "space_group": "R-3m", "property": "relaxed structure and formation energy", "method": {"name": "r²SCAN+rVV10", "program": "our DFT code"}, "notes": ["A learned potential took the relaxation's first steps, and DFT finished it. No distortion of lower symmetry was looked for, except any that an order of spins or orbitals brings, so the crystal may be unstable against one.", "The values with spin–orbit coupling rest on a further run, with no atom moved. All the others leave it out. In our tests on six compounds, our DFT code and VASP differed by 0.01 eV per atom on average in the coupling's effect on the formation energy.", "The hull is built from a list of measured and predicted phases of these elements, in the same method. Most of those were relaxed by a learned potential and then loosely by DFT, which in a few left the potential's cell as it was.", "Without spin–orbit coupling, which lowers free atoms of Tl, Pb, Bi and Po, the cohesive energy is too high.", "A label such as Br1 counts that element's sites, in the structure's order.", "The formation energy is relative to bcc K, hcp Tl, grey Sn and solid Br₂.", "Our list of phases has no other structure of this formula, so none was compared.", "Without spin–orbit coupling, the gap in r²SCAN+rVV10 of a halide of Tl or Pb is typically about 10% too narrow.", "With spin–orbit coupling a gap in r²SCAN+rVV10 is usually too narrow, so it needn't be nearer the real one than the gap without."], "values": {"formation_energy_eV_per_atom": -1.312, "energy_above_hull_meV_per_atom": 36, "cohesive_energy_eV_per_atom": 2.99, "band_gap_eV": 3.15, "gap_is_direct": false, "least_direct_gap_eV": 3.21, "density_g_per_cm3": 4.39, "volume_Å3_per_atom": 37.5, "magnetic_order": "none", "formation_energy_with_spin_orbit_eV_per_atom": -1.273, "band_gap_with_spin_orbit_eV": 3.01, "least_direct_gap_with_spin_orbit_eV": 3.06, "dimensions_of_bonding": 3, "is_polar": false, "nearest_neighbours_Å": {"Sn–Br": 3.0, "K–Br": 3.24, "Tl–Br": 3.31}, "neighbours": {"K": "6 Br (2 at 3.24 and 4 at 3.26 Å) [KBr₆ octahedron, angles 80 to 100°]", "Tl": "6 Br (2 at 3.31 and 4 at 3.32 Å) [TlBr₆ octahedron, angles 81 to 99°]", "Sn": "6 Br at 3.00 Å [SnBr₆ octahedron]", "Br1": "3 K at 3.24 Å and 3 Tl at 3.31 Å", "Br2": "1 Sn at 3.00 Å, 2 K at 3.26 Å and 2 Tl at 3.32 Å"}, "lowest_mixture_of_other_formulas": [{"formula": "Tl3SnBr5", "space_group": "P2_12_12_1", "share_of_atoms": 0.6, "formation_energy_eV_per_atom": -0.927, "structure_is_by_analogy": true}, {"formula": "KBr", "space_group": "Fm-3m", "share_of_atoms": 0.4, "formation_energy_eV_per_atom": -1.979, "structure_is_from": "the Materials Project"}], "energy_above_that_mixture_meV_per_atom": 36}, "structure": {"cell": {"a": 9.262, "c": 22.716}, "sites": [["K", "9d", 0.5, 0, 0.5], ["Tl", "9e", 0.5, 0, 0], ["Sn", "3b", 0, 0, 0.5], ["Br", "6c", 0, 0, 0.2476], ["Br", "18h", 0.1544, 0.8456, 0.5748]], "relaxed_in": "r²SCAN+rVV10", "before_relaxation": {"source": "a calculated one from the Alexandria database", "space_group": "R-3m", "cell": {"a": 9.476, "c": 23.172}, "sites": [["K", "9d", 0.5, 0, 0.5], ["Tl", "9e", 0.5, 0, 0], ["Sn", "3b", 0, 0, 0.5], ["Br", "6c", 0, 0, 0.2482], ["Br", "18h", 0.1523, 0.8477, 0.5743]]}}, "notes_on_the_results": {"notes": ["Through its 6 Br, Tl shares edges with 4 Tl and 2 Sn. Through its 6 Br, Sn shares edges with 6 Tl. That count leaves out K.", "No moments survive from a start with parallel spins.", "The band gap is indirect, from a point near k = (0.19, 0.43, 0.83) to the zone-boundary point k = (0.5, 0, 0.5). The least direct gap lies at the zone-boundary point k = (0.5, 0, 0.5). Here k is in the reciprocal axes of the conventional cell."], "on_the_method": {"known_error": "On compounds with a large volume per atom in our tests, it missed measured formation enthalpies by 0.06 eV per atom and volumes by 1.7% on average. Its competing phases and elements may have used any of our builds. Put on one zero, their energies agreed within 0.13 meV per atom in nine of ten, but about one magnetic run in fifty ended in another state."}}, "run_times": {"relaxation_and_ground_state": ["The learned potential PET-MAD, first guess at the structure, which DFT may not use (15 atoms): 10 s on 4 vCPUs (AMD EPYC).", "Our DFT code, r²SCAN+rVV10 single point, 2 runs (15 atoms, 16 k-points): 10 s and 16 s (spin-polarised) on 4 vCPUs (Intel Xeon).", "Our DFT code, r²SCAN+rVV10 relaxation (15 atoms, 16 k-points, 6 steps): 31 s on 4 vCPUs (Intel Xeon).", "Our DFT code, r²SCAN+rVV10 relaxation (15 atoms, 4×4×4 k-mesh, 2 steps): 13 s on 16 vCPUs (Intel Xeon).", "Our DFT code, r²SCAN+rVV10 single point with band energies, 2 runs (15 atoms, 16 k-points): 11 s (bands at 30 k-points) and 13 s (bands at 36 k-points) on 16 vCPUs (Intel Xeon).", "Our DFT code, r²SCAN+rVV10+SOC single point with band energies, 2 runs (15 atoms, 16 k-points): 15 s (with a search for the band edges over many further k-points) and 17 s (bands at 10 k-points) on 16 vCPUs (Intel Xeon).", "Together these used 23 vCPU-minutes."]}}